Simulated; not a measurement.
{"formula": "YScTe2", "space_group": "R3m", "property": "Bader charges", "method": {"name": "r²SCAN+rVV10, with Bader's analysis of the density", "program": "our DFT code", "known_error": "In our tests on over 100 crystals, our DFT code's and VASP's mean charges of an element differed by 0.01 e in the median, and by about 0.3 e at most, in perchlorates, where our DFT code's match a calculation with all the electrons."}, "notes": ["Sites are numbered by element in the order of the structure's list, and are given only where an element's atoms differ by 0.05 e or more.", "A Bader charge is not an oxidation state: in a salt it's usually smaller, and in an alloy it also counts how the atoms share the space.", "Our own script averages the atoms' charges, and gives any maximum of the density on a bond between two like atoms of a non-metal or metalloid to those atoms.", "Electrons between the atoms, as in an electride, count as an atom's unless the density has a maximum there.", "The values leave out spin–orbit coupling."], "caution": "The crystal's structure or ground state is in some doubt; see the notes after the results.", "values": {"mean_charges_e": {"Y": 1.48, "Sc": 1.54, "Te": -1.51}, "charges_of_unlike_sites_e": {"Te1": -1.57, "Te2": -1.44}, "mean_basin_volumes_Å3": {"Y": 19.2, "Sc": 12.3, "Te": 38.4}}, "structure": {"cell": {"a": 4.118, "c": 22.107}, "sites": [["Y", "3a", 0, 0, 0], ["Sc", "3a", 0, 0, 0.1732], ["Te", "3a", 0, 0, 0.5798], ["Te", "3a", 0, 0, 0.7585]], "relaxed_in": "r²SCAN+rVV10", "starting_structure": "a calculated one from the Alexandria database"}, "ground_state": {"method": "r²SCAN+rVV10", "program": "our DFT code", "energy_above_hull_meV_per_atom": 26, "magnetic_order": "antiferromagnetic", "kind_of_order_is_decided_in_this_method": false}, "notes_on_the_results": {"notes": ["The remaining notes are on the crystal's structure and ground state.", "Another structure of this formula, one from OQMD in space group P-3m1, lies 12 meV per atom below the crystal.", "The magnetic order is undecided, since the lowest states are too close to rank with confidence. Only some starts reach its moments, and DFT often gives such a metal moments that the real one lacks, so this one's may not be real."]}, "run_times": {"this_property": ["Our DFT code, r²SCAN+rVV10 single point with Bader charges (8 atoms, 1,024 k-points, spin-polarised): 80 s on 16 vCPUs (AMD EPYC)."]}}